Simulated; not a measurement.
{"property": "how strain changes a hop's barrier", "host": "zinc-blende ZnSe", "formula": "ZnSe", "defect": "Mg on a site of Zn paired with a vacancy of Zn", "symbol": "Mg_Zn–v_Zn", "method": "Plane-wave PAW DFT, in a supercell of 256 sites with one k-point away from Γ, Gaussian smearing of 0.01 eV and no symmetry, at 0 K and without vibrations, dispersion or spin–orbit coupling. The starts are the lowest form and the highest saddle of the lowest path for long-range travel that a search with elastic bands had found in r²SCAN, without strain and with an older build. That path keeps the vacancy within 5.6 Å of the guest. r²SCAN relaxed the atoms to 0.005 eV/Å without strain, and to 0.01 at each strain of the series. The saddle, to twice those forces, came from a minimum-mode search that tested its curvature and order once but not its ends, and was mostly followed by relaxations across that mode and our own Newton steps along it. HSE06 and PBEsol each moved the atoms again, without strain. Each method has its own lattice and elastic constants, and its cutoff's middle is 450 eV in r²SCAN, 390 eV in HSE06 and 390 eV in PBEsol. Each relaxed cell was searched for lower electronic states. A strained one starts from the unstrained structure and magnetic order, so another form may come lower under strain. Dipoles come from the stress less the perfect supercell's, averaged over the defect's own symmetry. Charged formation energies have Kumagai and Oba's correction, with r²SCAN's static permittivity and its slope in the strain. Their dipoles take the band edge's own slope, in place of the program's estimated offset. A barrier is a plain difference of energies.", "known_error": "This kind missed its check against measurements. The main methods missed five measured migration volumes, all small, by 93% of their mean size on average. Only one was in a host with a gap, germanium, where r²SCAN has the right sign but over twice the size. No saddle's anisotropy was checked. A migration volume can depend on the supercell's size, mostly in oxides and Ge. In r²SCAN a larger supercell changed 13 of 77 migration volumes by over 10% and 0.5 Å³, with a median of 19% among those. Ten of them were among the 32 in oxides, and two among the five in Ge.", "definitions": "Strain and stress are positive in tension. The conventional cell's a lies along x and its b in the plane of x and y, and tensors are listed as xx, yy, zz, yz, xz and xy. The elastic dipole is minus the formation energy's slope in the strain, with the atoms' chemical potentials fixed. The relaxation volume is that energy's slope in the pressure, where 1 Å³ is 6.24 meV/GPa. It's the crystal's change of volume at a fixed number of sites. An atom's listed neighbours are only its nearest, and may leave out bonds that are over about a tenth longer. So these volumes and the series leave out the new site that a vacancy's atom may take elsewhere, which its formation volume and enthalpy would include. A charged defect's values depend on where its electrons go, and have the Fermi level tied to the valence band's top unless they name the conduction band. Where a strain splits either edge, dipoles and slopes take its mean. The barrier is the saddle's energy over the lowest form's, which needn't lie beside it, and leaves out the defect's formation. The migration dipole is the saddle's less the mean over the lowest form's orientations, and a positive migration volume means that pressure raises the barrier. Under biaxial strain the crystal is a film on the named plane with a free face, and under uniaxial stress a bar along the named direction with free sides, both by linear elasticity. Slopes are for the printed orientation under each equivalent plane or direction. The series takes at each sign the one that lowers the energy most, as if the defect could turn, and does so for the form and the saddle separately, so it gives the easiest copy of this hop, which needn't be enough for long-range travel. The barrier's slopes hold only while a strain splits the lowest form's orientations by less than kT.", "notes": ["Another saddle on the path lay within 0.15 eV of this one, and could become the highest under strain.", "This charge needn't be the stable one at a given Fermi level.", "The test that the saddle is of first order didn't settle."], "host_crystal": {"space_group": "F-43m", "a_b_c_Å": {"r²SCAN": [5.667, 5.667, 5.667], "HSE06": [5.701, 5.701, 5.701], "PBEsol": [5.634, 5.634, 5.634]}, "volume_per_atom_Å3": {"r²SCAN": 22.74, "HSE06": 23.16, "PBEsol": 22.35}, "bulk_modulus_GPa": {"r²SCAN": 65, "HSE06": 62, "PBEsol": 65}, "elastic_constants_in_r²SCAN_GPa": {"C11": 90, "C12": 53, "C44": 41}, "band_gap_eV": {"r²SCAN": 1.88, "HSE06": 2.34, "PBEsol": 1.24}, "gap_under_pressure_meV_per_GPa": {"r²SCAN": 65.6, "HSE06": 72.1, "PBEsol": 60.9}}, "lowest_form": {"charge": -2, "net_spin_μB": 0, "structure_in_r²SCAN": {"point_group_within_0.04_Å": "m", "in_words": "One Mg has 4 Se at 2.48 to 2.58 Å, and lies on a site of Zn, which in the perfect crystal has 4 neighbours at a mean 2.45 Å. A site of Zn, which in the perfect crystal has 4 neighbours at a mean 2.45 Å, is empty, with 4 Se at 2.28 to 2.32 Å from its middle.", "nearest_atoms_Å": ["Mg 1.38 -1.38 -0.03", "Se -0.10 0.10 -1.37", "Se -0.04 2.71 1.37", "Se -2.71 0.04 1.37", "Se -2.72 2.72 -1.30", "Se 2.90 0.02 1.50", "Se -0.02 -2.90 1.50", "Se 2.91 -2.91 -1.42"]}, "Bader_charges_and_volumes_in_r²SCAN": "Mg +1.64 e and 6.7 Å³; the perfect host's Se -0.84 e and 30.9 Å³; the perfect host's Zn +0.84 e and 14.6 Å³", "elastic_dipole_eV": {"r²SCAN": [-2.7, -2.7, -2.3, -0.1, 0.1, 0.2], "HSE06": [-2.3, -2.3, -1.9, -0.1, 0.1, 0.2], "PBEsol": [-3.9, -3.9, -3.7, -0.1, 0.1, 0.1]}, "relaxation_volume_Å3": {"r²SCAN": -6.3, "HSE06": -5.5, "PBEsol": -9.5}, "relaxation_volume_with_the_Fermi_level_at_the_conduction_band_Å3": {"r²SCAN": -27.3, "HSE06": -28.6, "PBEsol": -29.0}}, "saddle": {"charge": -2, "net_spin_μB": 0, "structure_in_r²SCAN": {"point_group_within_0.04_Å": "m", "in_words": "One Mg has 4 Se at 2.50 to 2.59 Å, and lies 0.18 Å from a site of Zn, which in the perfect crystal has 4 neighbours at a mean 2.45 Å. One Zn lies between the sites, with 1 Se at 2.32 Å and 2 Se at 2.75 Å. A site of Zn, which in the perfect crystal has 4 neighbours at a mean 2.45 Å, is empty, with 3 Se at 2.29 to 2.37 Å and 1 Se at 2.61 Å from its middle. A second has the same distances.", "nearest_atoms_Å": ["Zn -0.26 0.39 0.40", "Mg 2.06 -1.14 -1.14", "Se -2.25 -2.36 3.10", "Se -2.25 3.10 -2.36", "Se 0.44 -2.31 0.41", "Se 0.44 0.41 -2.31", "Se -2.57 0.37 0.37", "Se 0.51 3.04 0.39", "Se 0.51 0.39 3.04", "Se 3.50 -2.58 -2.58", "Se 3.42 0.42 0.42"]}, "Bader_charges_and_volumes_in_r²SCAN": "Mg +1.64 e and 6.5 Å³; Zn +0.89 e and 14.1 Å³", "elastic_dipole_eV": {"r²SCAN": [-0.4, -5.6, -5.6, 1.9, -0.1, -0.1], "HSE06": [0.0, -5.2, -5.2, 1.9, -0.1, -0.1], "PBEsol": [-2.0, -6.8, -6.8, 2.1, -0.1, -0.1]}, "relaxation_volume_Å3": {"r²SCAN": -9.4, "HSE06": -8.8, "PBEsol": -12.8}, "relaxation_volume_with_the_Fermi_level_at_the_conduction_band_Å3": {"r²SCAN": -30.5, "HSE06": -32.0, "PBEsol": -32.4}}, "hop": {"largest_moves_between_its_ends": "Zn by (0.0, 2.7, -2.7) Å", "barrier_eV": {"r²SCAN": 1.34, "HSE06": 1.34, "PBEsol": 1.28}, "migration_dipole_eV": {"r²SCAN": [2.1, -3.0, -3.0, 1.9, -0.1, -0.1], "HSE06": [2.2, -3.0, -3.0, 1.9, -0.1, -0.1], "PBEsol": [1.9, -3.0, -3.0, 2.1, -0.1, -0.1]}, "migration_volume_Å3": {"r²SCAN": -3.1, "HSE06": -3.3, "PBEsol": -3.3}, "slopes_of_the_barrier": {"meV_per_%_of_biaxial_strain": {"(0 0 1), (0 1 0)": {"r²SCAN": -27, "HSE06": -26, "PBEsol": -25}, "(1 0 0)": {"r²SCAN": 85, "HSE06": 85, "PBEsol": 82}}, "meV_per_%_of_strain_under_uniaxial_stress": {"[1 1 0], [1 0 1]": {"r²SCAN": -12, "HSE06": -13, "PBEsol": -11}, "[1 -1 0], [1 0 -1]": {"r²SCAN": -14, "HSE06": -14, "PBEsol": -14}, "[0 1 1]": {"r²SCAN": 24, "HSE06": 24, "PBEsol": 21}, "[0 1 -1]": {"r²SCAN": 62, "HSE06": 61, "PBEsol": 62}}}, "classical_rates_with_an_assumed_prefactor_of_1e13_per_s": {"at_400_°C": {"log10_of_hops_per_s": {"r²SCAN": 3.0, "HSE06": 3.0, "PBEsol": 3.4}, "factor_at_1_GPa_of_pressure": {"r²SCAN": 1.4, "HSE06": 1.4, "PBEsol": 1.4}, "range_of_the_methods_in_decades": 0.5}}}, "agreement_of_the_methods": "Each of the defect's volumes and slopes has 3 methods. Of the 11 that aren't close to zero, they agree on every sign, and their range is a median 6% of the largest size.", "series_in_r²SCAN": {"hydrostatic_pressure": {"volume_change_%": [-1.5, 0.0, 1.5], "pressure_GPa": [1.01, 0.0, -0.94], "lowest_form": {"mean_distance_from_Mg_to_its_4_nearest_Se_Å": [2.536, 2.549, 2.561], "mean_distance_from_an_empty_site_of_Zn_to_its_neighbours_Å": [2.269, 2.306, 2.344]}, "saddle": {"mean_distance_from_Mg_to_its_4_nearest_Se_Å": [2.525, 2.535, 2.546], "mean_distance_from_an_empty_site_of_Zn_to_its_neighbours_less_any_that_has_left_its_site_Å": [2.366, 2.393, 2.421]}, "barrier_eV": [1.32, 1.341, 1.359]}, "biaxial_strain_on_(0 0 1)_unless_another_is_named": {"strain_%": [-2.0, -1.0, 0.0, 1.0, 2.0], "stress_GPa": [-1.73, -0.84, 0.0, 0.78, 1.52], "volume_change_per_unit_strain": 0.83, "lowest_form": {"plane": ["(0 0 1)", "(0 0 1)", null, "(0 1 0)", "(0 1 0)"], "mean_distance_from_Mg_to_its_4_nearest_Se_Å": [2.537, 2.543, 2.549, 2.557, 2.564], "mean_distance_from_an_empty_site_of_Zn_to_its_neighbours_Å": [2.272, 2.287, 2.306, 2.331, 2.353]}, "saddle": {"plane": ["(1 0 0)", "(1 0 0)", null, "(0 0 1)", "(0 0 1)"], "mean_distance_from_Mg_to_its_4_nearest_Se_Å": [2.525, 2.53, 2.535, 2.541, 2.547], "mean_distance_from_an_empty_site_of_Zn_to_its_neighbours_less_any_that_has_left_its_site_Å": [2.365, 2.379, 2.393, 2.41, 2.429]}, "barrier_eV": [1.176, 1.259, 1.341, 1.309, 1.261]}, "uniaxial_stress_along_[1 1 0]_unless_another_is_named": {"strain_%": [-1.0, 0.0, 1.0], "stress_GPa": [-0.83, 0.0, 0.8], "volume_change_per_unit_strain": 0.42, "lowest_form": {"direction": ["[1 -1 0]", null, "[0 1 -1]"], "mean_distance_from_Mg_to_its_4_nearest_Se_Å": [2.546, 2.549, 2.553], "mean_distance_from_an_empty_site_of_Zn_to_its_neighbours_Å": [2.297, 2.306, 2.318]}, "saddle": {"direction": ["[0 1 -1]", null, "[1 -1 0]"], "mean_distance_from_Mg_to_its_4_nearest_Se_Å": [2.534, 2.535, 2.538], "mean_distance_from_an_empty_site_of_Zn_to_its_neighbours_less_any_that_has_left_its_site_Å": [2.384, 2.393, 2.404]}, "barrier_eV": [1.282, 1.341, 1.327]}}, "run_times": ["r²SCAN relaxation and search for lower states of the perfect supercell, in the DFT code (256 atoms): 343 s on 32 vCPUs (Intel Xeon).", "r²SCAN relaxation and search for lower states, in the DFT code (255 atoms): 721 s on 32 vCPUs (AMD EPYC 9755).", "r²SCAN relaxations and searches for lower states under strain of the perfect supercell, in the DFT code, 6 runs (256 atoms): 743 to 1,732 s each on 32 vCPUs (AMD EPYC 9755, Intel Xeon 6975P-C).", "r²SCAN relaxations and searches for lower states under strain, in the DFT code (255 atoms): 4,402 s on 32 vCPUs (AMD EPYC 9755).", "r²SCAN saddle search and search for lower states, in the DFT code (255 atoms): 2,806 s on 32 vCPUs (AMD EPYC 9755).", "r²SCAN saddle searches and searches for lower states under strain, in the DFT code (255 atoms): 7,227 s on 32 vCPUs (AMD EPYC 9755).", "HSE06 relaxation and search for lower states of the perfect supercell, in the DFT code (256 atoms): 89 s on one H100.", "HSE06 relaxation and search for lower states, in the DFT code (255 atoms): 99 s on one H100.", "HSE06 saddle search and search for lower states, in the DFT code (255 atoms): 279 s on one H100.", "PBEsol relaxation and search for lower states of the perfect supercell, in the DFT code (256 atoms): 365 s on 32 vCPUs (AMD EPYC 9755).", "PBEsol relaxation and search for lower states, in the DFT code (255 atoms): 447 s on 32 vCPUs (AMD EPYC 9755).", "PBEsol saddle search and search for lower states, in the DFT code (255 atoms): 514 s on 32 vCPUs (AMD EPYC 9755)."]}